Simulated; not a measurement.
{"formula": "LaNi12", "space_group": "I4/mmm", "property": "Bader charges", "method": {"name": "r²SCAN, with Bader's analysis of the density", "program": "our DFT code", "known_error": "In our tests on over 100 crystals, our DFT code's and VASP's mean charges of an element differed by 0.01 e in the median, and by about 0.3 e at most, in perchlorates, where our DFT code's match a calculation with all the electrons."}, "notes": ["Sites are numbered by element in the order of the structure's list, and are given only where an element's atoms differ by 0.05 e or more.", "A Bader charge is not an oxidation state: in a salt it's usually smaller, and in an alloy it also counts how the atoms share the space.", "Our own script averages the atoms' charges, and gives any maximum of the density on a bond between two like atoms of a non-metal or metalloid to those atoms.", "Electrons between the atoms, as in an electride, count as an atom's unless the density has a maximum there.", "The remaining notes are on the crystal's structure and ground state.", "r²SCAN can give a metal moments that are too large, or that the real one lacks, and can choose the wrong order."], "caution": "The crystal's structure or ground state is in some doubt; see the notes after the results.", "values": {"mean_charges_e": {"La": 1.49, "Ni": -0.12}, "charges_of_unlike_sites_e": {"Ni1": -0.17, "Ni2": -0.02, "Ni3": -0.18}, "mean_basin_volumes_Å3": {"La": 18.4, "Ni": 11.7}}, "structure": {"cell": {"a": 8.26, "c": 4.665}, "sites": [["La", "2a", 0, 0, 0], ["Ni", "8f", 0.25, 0.25, 0.25], ["Ni", "8i", 0.3573, 0, 0], ["Ni", "8j", 0.2643, 0.5, 0]], "relaxed_in": "r²SCAN", "starting_structure": "a calculated one from the Alexandria database"}, "ground_state": {"method": "r²SCAN", "program": "our DFT code", "energy_above_hull_meV_per_atom": 59, "magnetic_order": "ferromagnetic"}, "notes_on_the_results": {"notes": ["The remaining notes are on the crystal's structure and ground state.", "In its magnetic order, a distortion shifts atoms by up to 0.02 Å, which is averaged out in the structure that is given."]}, "run_times": {"this_property": ["Our DFT code, r²SCAN single point with Bader charges (13 atoms, 648 k-points, spin-polarised): 95 s on 16 vCPUs (AMD EPYC)."]}}